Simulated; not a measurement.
{"formula": "C4H7BrINS2", "space_group": "Cc", "property": "effective masses", "method": {"name": "r²SCAN+rVV10 without spin–orbit coupling or phonons, as the bare bands' conductivity masses, averaged over each edge's carriers at 300 K", "program": "The DFT code and BoltzTraP2 26.3.1"}, "notes": ["A carrier's mass is the harmonic mean over directions.", "The distance to the next band is the least at one k-point, among the states within 0.1 eV of the edge.", "A density-of-states mass gives the effective density of states at 300 K, and can lie under the conductivity mass where a band isn't parabolic.", "Spin–orbit coupling on its heavy atoms can change the masses markedly.", "Coordinates of k are in the reciprocal axes of the conventional cell.", "The remaining notes are on the crystal's structure and ground state.", "In a crystal of molecules, the gap in r²SCAN+rVV10 was typically 35 to 45% narrower than by G₀W₀ in our tests."], "structure": {"cell": {"a": 15.274, "b": 5.824, "c": 12.001, "beta": 124.48}, "sites": [["C", "4a", 0, 0.0551, 0], ["C", "4a", 0.0308, 0.2161, 0.116], ["C", "4a", 0.3747, 0.1464, 0.3883], ["C", "4a", 0.398, 0.4084, 0.2474], ["H", "4a", 0.0469, 0.128, 0.2055], ["H", "4a", 0.0684, 0.0131, -0.0028], ["H", "4a", 0.0988, 0.322, 0.1429], ["H", "4a", 0.3144, 0.3819, 0.1677], ["H", "4a", 0.4151, 0.4083, 0.7579], ["H", "4a", 0.4475, 0.3189, 0.2218], ["H", "4a", 0.4645, 0.3943, 0.0041], ["N", "4a", 0.4215, 0.3243, 0.3753], ["S", "4a", 0.2832, 0.0142, 0.7525], ["S", "4a", 0.4179, 0.0913, 0.5539], ["I", "4a", 0.2073, 0.2844, 0.8496], ["Br", "4a", 0.1177, 0.4273, 0.4423]], "relaxed_in": "r²SCAN+rVV10", "starting_structure": "a measured one from the Crystallography Open Database"}, "values": {"electron_mass_mₑ": 8.1, "electron_masses_by_direction_mₑ": {"at 18° from c": 5.5, "along b": 8.2, "at 18° from the normal to the bc plane": 15}, "electron_density_of_states_mass_mₑ": 7.0, "effective_density_of_conduction_states_at_300_K_per_cm3": 4.7e+20, "conduction_bottom_at": "zone-boundary point k = (1, 0, 0)", "distance_to_the_next_conduction_band_eV": 0.0, "hole_mass_mₑ": 3.2, "hole_masses_by_direction_mₑ": {"at 2° from a": 1.9, "along b": 2.8, "at 2° from the normal to the ab plane": 19}, "hole_density_of_states_mass_mₑ": 3.7, "effective_density_of_valence_states_at_300_K_per_cm3": 1.8e+20, "valence_top_at": "zone-boundary point k = (1, 0, 0)", "distance_to_the_next_valence_band_eV": 0.0}, "ground_state": {"method": "r²SCAN+rVV10", "program": "dft", "energy_above_hull_meV_per_atom": 165, "magnetic_order": "none"}, "notes_on_the_results": {"notes": ["The remaining notes are on the crystal's structure and ground state.", "Its volume ends 6% smaller than in the measured structure from which it began. The calculation leaves out thermal and zero-point expansion."], "on_the_method": {"known_error": "We have no test on crystals of molecules or on bands as narrow as its electrons' and holes', whose masses depend strongly on the functional, and whose real carriers often hop as small polarons."}}, "run_times": {"this_property": ["r²SCAN+rVV10 single point with band energies, 5 runs (32 atoms, 24 k-points): from 9 s (bands at 43 k-points) to 57 s (bands at 320 k-points) on 16 vCPUs, summing to 2.8 min.", "BoltzTraP2, band interpolation and Boltzmann transport (32 atoms, 7 bands, 297 irreducible k-points): 4 s on 4 vCPUs (Intel Xeon).", "Together these used 45 vCPU-minutes."]}}